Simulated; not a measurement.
{"formula": "RbCoF3", "space_group": "Pm-3m", "property": "orbital make-up of the electronic states", "method": {"name": "r²SCAN+U (U = 2.3 eV on Co), with Löwdin's projections of the states", "program": "our DFT code", "known_error": "In our tests on eleven compounds of Cr to Ni, VASP's U, which acts on other orbitals than our DFT code's, gave the d states 1 to 9 points more of the valence edge, in one made the lowest empty state another band's, and moved the d states' centre up by up to 0.4 eV and the anion's p down by up to 0.6 in the five where those were compared, while another choice of orbitals often changes a share by 10 to 60% of itself."}, "notes": ["Our DFT code projects the states on free atoms' orbitals, made orthogonal by Löwdin's method, and our own script averages over energy, so counts and shares are approximate.", "A shell's centre is the mean energy of the middle 80% of its filled states, over all its element's atoms, and its marks are the means around their 10% and 90% points. Its count includes its share of the bonds, so a formally empty shell has one too.", "What a shell has below the lowest energy that is counted, as in the 2s bands of N, O and F, is left out, so its count can be short.", "Energies are from the valence-band top, and states are counted down to −12 eV, or −17 for Rb 4p. A shell may have gaps between its marks, so its centre is a mean and needn't be a level. Weight in a distant band can pull a mark far out, and the centre too.", "The U lowers the filled states of the shell that it acts on and raises the empty ones, so these figures depend on its size.", "The shares of the highest filled and the lowest empty state are means over any states that are degenerate with them. Those within 0.3 eV can differ, since a flatter band nearby can outweigh that state.", "The rest of the states lies in shells that aren't named, such as most elements' outer s, or in no orbital, as between the atoms. Most metals' empty p shells aren't projected on, so their neighbours' counts and shares take in part of that weight.", "These states are calculated without spin–orbit coupling, which would split Rb 4p.", "The remaining notes are on the crystal's structure and ground state.", "In our tests on five chlorides and bromides, the gap in r²SCAN with a U was up to 1.5 eV too narrow. We have tested no fluoride, whose gap may be several eV too narrow.", "r²SCAN+U can choose the wrong magnetic order, or give one to a crystal that really has none."], "caution": "The crystal's structure or ground state is in some doubt; see the notes after the results.", "structure": {"cell": {"a": 4.123}, "sites": [["Rb", "1a", 0, 0, 0], ["Co", "1b", 0.5, 0.5, 0.5], ["F", "3c", 0, 0.5, 0.5]], "relaxed_in": "r²SCAN+U (U = 2.3 eV on Co)", "starting_structure": "a calculated one from the Materials Cloud three-dimensional crystals database, as copied in the data set Massive Atomic Diversity"}, "values": {"filled_shells": {"Rb 4p": {"electrons_per_atom": 6.0, "centre_eV": -8.54, "lower_mark_eV": -8.7, "upper_mark_eV": -7.8}, "Co 3d": {"electrons_per_atom": 7.1, "centre_eV": -2.16, "lower_mark_eV": -5.1, "upper_mark_eV": -0.1}, "F 2p": {"electrons_per_atom": 5.8, "centre_eV": -3.43, "lower_mark_eV": -5.3, "upper_mark_eV": -1.9}}, "shares_within_0.3_eV_of_the_valence_band_top_percent": {"Co 3d": 84, "F 2p": 15, "the rest": 1}, "shares_within_0.3_eV_of_the_conduction_band_bottom_percent": {"Co 3d": 96, "F 2p": 3, "the rest": 1}, "shares_of_the_highest_filled_state_percent": {"Co 3d": 81, "F 2p": 18}, "shares_of_the_lowest_empty_state_percent": {"Co 3d": 96, "F 2p": 3, "the rest": 1}}, "ground_state": {"method": "r²SCAN+U", "program": "our DFT code", "energy_above_hull_meV_per_atom": 0, "magnetic_order": "antiferromagnetic"}, "notes_on_the_results": {"notes": ["The highest energy at which Rb 4p holds most of the states is −8.27 eV, and the next band begins 2.05 eV above that.", "The remaining notes are on the crystal's structure and ground state.", "The electrons with a U may settle in several states, and this is the lowest that a search found in this cell."]}, "run_times": {"this_property": ["Our DFT code, r²SCAN+U single point with density of states (10 atoms, 6×6×6 k-mesh, 12×12×12 k-mesh for the density of states, spin-polarised): 20 s on 16 vCPUs (AMD EPYC)."]}}